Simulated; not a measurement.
{"formula": "ZnGeP2", "space_group": "I-42d", "property": "the optical frequencies, with the atoms that move in each", "method": {"name": "lattice dynamics at Γ, starting from the crystal as relaxed in MS2", "program": "VASP 6.6.1", "run_in": "MS2", "as_run": ["VASP calculated the vibrations at Γ from displacements in MS2, for the relaxed crystal."], "in_general": "The harmonic frequencies at the zone centre of the primitive cell are calculated in the ground state's own method and magnetic order, for a metal or an insulator. They leave out the longitudinal shift, anharmonicity and the rest of the zone, so they can't show that a crystal is stable. Against 15 or more crystals' measurements, r²SCAN's and HSE06's highest frequency was typically 2 or 3% off, more if soft. Our DFT code gives the force constants, or VASP the forces on displaced atoms, from which our own scripts take them. The scripts impose the crystal's symmetry and the acoustic sum rule, and find the modes."}, "notes": ["VASP calculated the vibrations at Γ from displacements in MS2, for the relaxed crystal."], "structure": {"cell": {"a": 5.433, "c": 10.696}, "sites": [["Zn", "4a", 0, 0, 0], ["Ge", "4b", 0, 0, 0.5], ["P", "8d", 0.2559, 0.25, 0.125]], "relaxed_in": "MS2", "starting_structure": "a measured one from the Crystallography Open Database"}, "values": {"lowest_optical_vibration_at_Γ_in_cm⁻¹": 99, "highest_vibration_at_Γ_without_the_longitudinal_shift_in_cm⁻¹": 407}, "notes_on_the_results": {"notes": ["Optical vibrations at Γ in cm⁻¹, each with the element that has the largest share of its kinetic energy: 99 (×2, 61% Zn), 124 (49% Zn), 126 (66% Zn), 146 (×2, 53% Ge), 206 (×2, 53% Zn), 247 (67% Ge), 327 (100% P), 335 (100% P), 335 (×2, 80% P), 347 (75% P), 374 (×2, 72% P), 374 (100% P), 391 (×2, 74% P), 395 (86% P), 407 (81% P). In a polar crystal these are the transverse frequencies.", "Each element's frequency in cm⁻¹, if one of its atoms moved in every primitive cell, all in step, with the other atoms held, as a root mean square over sites and directions: Zn 179, Ge 228 and P 335. The root mean square of all the frequencies at Γ, with the three acoustic ones as zero, is 278 cm⁻¹."]}, "run_times": {"this_calculation": ["VASP, MS2 forces in one displaced cell for Γ phonons, 12 runs (8 atoms, 5×5×5 k-mesh): 1.7 to 3.2 min each on 16 vCPUs, summing to 30 min."]}}